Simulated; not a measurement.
{"formula": "Hg3AsS4Cl", "space_group": "P6_3mc", "property": "the gap, split-off energies, and Rashba and valley splittings of an insulator", "method": {"name": "a study of the band edges with spin–orbit coupling, starting from the crystal as relaxed in r²SCAN", "program": "dft", "settings": {"functional": "r2SCAN"}, "run_in": "r²SCAN with spin–orbit coupling", "as_run": ["The DFT code calculated the crystal again in r²SCAN with spin–orbit coupling, self-consistently and with no atom moved."], "in_general": "The DFT code finds the band edges self-consistently with spin–orbit coupling, on the ground state's structure. A Rashba or other linear coefficient is half the slope at which the spins' branches part, from where time reversal joins them. In r²SCAN, split-off energies lie typically 5% under the measurements in Carrier and Wei (arXiv:cond-mat/0403409). One giant Rashba splitting matches Sakano's photoemission (arXiv:1205.3005). The gaps are too narrow. The DFT code gives the levels and spins. Our own scripts take their differences and slopes, and take the crystal field out of a split-off energy by Hopfield's model."}, "notes": ["The DFT code calculated the crystal again in r²SCAN with spin–orbit coupling, self-consistently and with no atom moved."], "structure": {"cell": {"a": 7.511, "c": 9.263}, "sites": [["Hg", "6c", 0.4967, 0.5033, 0], ["As", "2a", 0, 0, 0.0166], ["S", "2b", "1/3", "2/3", 0.1349], ["S", "6c", 0.1487, 0.8513, 0.3853], ["Cl", "2b", "1/3", "2/3", 0.7115]], "relaxed_in": "r²SCAN", "starting_structure": "a measured one from the Crystallography Open Database"}, "values": {"band_gap_with_spin–orbit_coupling_in_r²SCAN_in_eV": 1.76, "split-off_energy_of_the_valence_edge_in_r²SCAN_in_eV": null, "spin_splitting_at_the_valence_edge_in_r²SCAN_in_meV": 7, "linear_coefficient_of_the_valence_edge's_spin_splitting_in_r²SCAN_in_eV_Å": null, "share_of_Rashba's_pattern_in_the_valence_edge's_spins_in_r²SCAN_in_%": null, "share_of_the_valence_edge's_spins_on_one_axis_in_r²SCAN_in_%": null, "overall_share_of_the_valence_edge's_spins_on_one_axis_in_r²SCAN_in_%": null, "split-off_energy_of_the_conduction_edge_in_r²SCAN_in_eV": null, "spin_splitting_at_the_conduction_edge_in_r²SCAN_in_meV": 3, "linear_coefficient_of_the_conduction_edge's_spin_splitting_in_r²SCAN_in_eV_Å": null, "share_of_Rashba's_pattern_in_the_conduction_edge's_spins_in_r²SCAN_in_%": null, "share_of_the_conduction_edge's_spins_on_one_axis_in_r²SCAN_in_%": null, "overall_share_of_the_conduction_edge's_spins_on_one_axis_in_r²SCAN_in_%": null, "valley_splitting_of_the_valence_edge_in_r²SCAN_in_meV": 7}, "notes_on_the_results": {"notes": ["Band gap with the coupling: 1.76 eV, indirect, from a point near k = (0.33, 0.25, 0) to a point near k = (0.01, 0, 0.23), against 1.75 eV without it. Here k is in the reciprocal axes of the conventional cell.", "Without the coupling, neither edge is a threefold level that lies clear of the other bands, so no split-off energy is given.", "Spins at the valence edge: the band's two branches lie 6.9 meV apart. The edge is a valley away from the k-points at which time reversal makes them meet, so it has no linear coefficient. Of such points the band comes nearest to the edge at M, 28 meV lower, near which its branches part by 2αk, with α of 0.07 eV Å along [2 1 0] and next to nothing across it.", "Spins at the conduction edge: the band's two branches lie 2.8 meV apart. The edge lies 0.156 Å⁻¹ from Γ, where time reversal makes them meet, and 26 meV lower than the band there. That is more than the splitting, so the edge has been moved by something else, and no linear coefficient describes it. Close to Γ the band's branches part by 2αk, with α of 0.19 eV Å across [0 0 1] and next to nothing along it, which doesn't count as the edge's."]}, "run_times": {"this_calculation": ["r²SCAN+SOC single point with band energies (18 atoms, 3×3×3 k-mesh, with a search for the band edges over many further k-points): 2.5 min on 16 vCPUs (AMD EPYC)."]}}